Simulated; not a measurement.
{"fragment": "CNH2", "formula": "CH2N", "face": "C54-TiSi₂(131)", "about": "Part of a network of reactions for the thermal atomic layer deposition of TiSi2 on itself. The slab was cut from the crystal at rev-vdW-DF2's lattice (a = 4.805, b = 8.267, c = 8.541 Å), and is 7.5 Å thick, with its lowest 50% of atoms held and Si and Ti outermost. In rev-vdW-DF2 its surface energy is 10% above that of the lowest face that was tried, (111), at chemical potentials midway between those of the film's equilibria with its two neighbouring solids. In rev-vdW-DF2's tests of this slab with Cl, CO and an adatom, a finer k-mesh than the energies' moved an energy of adsorption by up to 0.01 eV (0.8%), a wider cell (where the site was the same) by 0.008 eV (0.5%), and more held layers by 0.01 eV (0.7%), where the percentages are of those energies' mean size. By rev-vdW-DF2's static energies this ending would take up more Si even at the film's Si-poor limit, so a lone fragment here binds to a face that would probably be partly covered. The film is taken to be this form of the crystal, though it may grow in another, or be amorphous.", "method": "Plane-wave PAW DFT. rev-vdW-DF2 made the structures and vibrations, from starts that learned potentials proposed, and r²SCAN+rVV10, optB88-vdW and RPBE are single points on those structures. optB88-vdW is close kin to rev-vdW-DF2, so their agreement shows little, and RPBE has no dispersion, so it binds large fragments too weakly. A star marks what is adsorbed. Each fragment is alone in its cell on a clean face, where a film that grows is crowded and rough. Energies are electronic, with no zero-point energy unless they say so. The slab is Ti24Si48, with its lowest 36 atoms held, in a cell of 1.11 nm² by 22.5 Å, with a dipole correction. Its k-mesh is 2×2 shifted for structures and 3×3 shifted for energies, which are extrapolated from a Gaussian smearing of 0.2 eV. Each energy had a search for lower electronic states. rev-vdW-DF2's also tested for a magnet, and the other methods have spin only where it found one. Free molecules and solids were relaxed in rev-vdW-DF2 too, in cells and meshes of their own, and each method has one cutoff for them and the slab. Atoms count as bonded within 1.22 times the sum of their covalent radii plus 0.1 Å, and hollows of different stacking aren't told apart. Wavenumbers are with the slab held still, so by the reduced mass the stretch of a bond to one of its atoms is too low, by up to about half where that atom is much the lighter.", "search": "The learned potential PET-MAD relaxed 40 starts, which were made by docking it at random sites. It then tried 16 changes to the lowest. Another learned potential relaxed 96 more starts. DFT relaxed 4 of the proposed structures.", "known_errors": ["Against 9 binding energies of H, O and small molecules on Ru, Rh and Ir, derived from measurements, the mean absolute error was 0.33 eV (29% of the mean size) in rev-vdW-DF2, 0.49 (43%) in r²SCAN+rVV10, 0.33 (29%) in optB88-vdW and 0.29 (25%) in RPBE. In rev-vdW-DF2, all of them were too strong. RPBE's error is mostly that of NH₃ and two alkanes, which it binds too weakly or not at all. In rev-vdW-DF2, 7 differences between them of over 0.2 eV (0.61 on average) were 25% off, and 100% had the right sign. So rev-vdW-DF2 missed our pass mark (0.2 eV and 25%, with differences under 50% off and 85% right in sign). Trends between faces are barely tested. No measured case had a halogen, a precursor or a large ligand, or was on Mo or a compound.", "A random 75 early fragments were searched again, about three times as hard and from another seed. In rev-vdW-DF2 that found a state over 0.1 eV lower (3% of a mean formation energy) in 6 of them, by at most 0.8 eV. The larger ones among them had had about 50 to 65 starts on PET-MAD, where later ones have 112."], "first_starts_that_became_something_else_on_PET-MAD": {"CNH* + H*": 1}, "formation_energy_eV": {"reaction": "CH4(g) + NH3(g) → CNH2* + 2.5 H2(g)", "rev-vdW-DF2": 0.81, "r²SCAN+rVV10": 0.98, "optB88-vdW": 0.79, "RPBE": 1.6, "range": "0.81 eV, 78% of their mean size (0.19 eV without RPBE)", "signs": "agree"}, "in_rev-vdW-DF2": {"bonded": "C to 1 Si and 2 Ti; N to 1 Ti", "bonds_to_the_slab_Å": {"C1–Si(s)": [1.84], "C1–Ti(s)": [2.03, 2.21], "N2–Ti(s)": [2.2]}, "own_bonds_Å": {"C1–N2": 1.42, "N2–H3": 1.02, "N2–H4": 1.02}, "bader_charge_e": -1.36, "bader_charges_e": {"C1": -1.01, "N2": -1.11, "H3": 0.38, "H4": 0.39}, "work_function_eV": {"clean": 4.38, "with_it": 3.86}, "d_band_centre_of_the_bonded_atoms_when_clean_eV": 1.09, "largest_move_of_a_slab_atom_Å": 0.17, "wavenumbers_cm-1": "164 257 385 444 486 593 813 1110 1163 1567 3330 3409", "poses_and_their_eV_above_it_on_the_structures_mesh": [["C to 1 Si and 2 Ti; N to 1 Ti", 0.0], ["C to 2 Si and 2 Ti; N to 1 Ti", 0.15], ["C to 2 Si and 1 Ti; N to 1 Ti", 0.19], ["C to 1 Si and 2 Ti; N to 1 Ti", 0.24]], "structure_Å": "C1 0.00 0.00 0.97; N2 -0.63 0.79 1.97; H3 -0.04 1.37 2.57; H4 -1.33 0.29 2.53; Ti(s) -0.31 -1.31 -0.55; Ti(s) -1.24 1.56 0.00; Si(s) 1.47 0.53 0.01"}, "run_times": ["a search for a fragment's poses with the learned potential PET-MAD (76 atoms): 171 s on 16 vCPUs (AMD EPYC).", "relaxations with a learned potential, and not DFT (76 atoms): 11 s on one shared H100.", "rev-vdW-DF2 relaxation of a slab, 5 runs (72 to 76 atoms): 31 to 117 s each on 16 vCPUs (AMD EPYC, Intel Xeon).", "rev-vdW-DF2 single point on a slab, with a search for lower electronic states, 3 runs (72 to 76 atoms): 17 to 351 s each on 16 vCPUs (AMD EPYC, Intel Xeon).", "r²SCAN+rVV10 single point on a slab, with a search for lower electronic states, 2 runs (72 to 76 atoms): 97 to 123 s each on 16 vCPUs (AMD EPYC).", "optB88-vdW single point on a slab, with a search for lower electronic states, 2 runs (72 to 76 atoms): 31 to 41 s each on 16 vCPUs (AMD EPYC).", "RPBE single point on a slab, with a search for lower electronic states, 2 runs (72 to 76 atoms): 38 to 74 s each on 16 vCPUs (Intel Xeon).", "rev-vdW-DF2 force constants of an adsorbate by finite differences in the DFT code (76 atoms): 315 s on 16 vCPUs (Intel Xeon)."]}